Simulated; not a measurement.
{"formula": "Na3Sc3VO8", "space_group": "R-3m", "property": "relaxed structure and formation energy", "method": {"name": "r²SCAN+U (U = 1 eV on V)", "program": "dft", "known_error": "On oxides and halides with a U in our tests, it missed measured formation enthalpies by 0.03 eV per atom and volumes by 1% on average. Its competing phases and elements may have used any of our builds. Put on one zero, their energies agreed within 0.13 meV per atom in nine of ten, but about one magnetic run in fifty ended in another state."}, "notes": ["A learned potential took the relaxation's first steps, and DFT finished it. No distortion of lower symmetry was looked for, except any that an order of spins or orbitals brings, so the crystal may be unstable against one.", "The hull is built from a list of measured and predicted phases of these elements, in the same method. Most of those were relaxed by a learned potential and then loosely by DFT, which in a few left the potential's cell as it was.", "The energies of the metals with a U, and of O₂, F₂ and Cl₂, each have a shift that is fitted to measured formation enthalpies.", "A label such as O1 counts that element's sites, in the structure's order.", "The formation energy is relative to bcc Na, hcp Sc (ferromagnetic in r²SCAN, unlike the real metal; the moments lower that metal by about 40 meV per Sc atom), V's fitted energy and O₂'s fitted energy.", "Our list of phases has no other structure of this formula, so none was compared.", "In our tests on six oxides and oxyhalides of Ti or V with one d electron, the gap in r²SCAN with a U was 0.1 to 0.7 eV too narrow in three, but about 0.8 too wide in the three whose measured gaps are only 0.1 to 0.2 eV.", "r²SCAN+U can choose the wrong magnetic order, or give one to a crystal that really has none.", "A U can give moments to a compound with one d electron that really has none, as it does the metal SrVO₃, and VO₂, whose ions really pair."], "caution": "Some of these results are doubtful; see the notes after them.", "values": {"formation_energy_eV_per_atom": -3.043, "energy_above_hull_meV_per_atom": 46, "band_gap_eV": 1.34, "gap_is_direct": false, "least_direct_gap_eV": 1.43, "density_g_per_cm3": 3.52, "volume_Å3_per_atom": 12.05, "magnetic_order": "ferromagnetic", "kind_of_order_is_decided_in_this_method": false, "net_moment_μB_per_formula_unit": 1.0, "dimensions_of_bonding": 3, "is_polar": false, "nearest_neighbours_Å": {"V–O": 1.97, "Sc–O": 2.1, "Na–O": 2.41}, "neighbours": {"Na": "6 O at 2.41 Å [NaO₆ octahedron, angles 74 to 106°]", "Sc": "6 O (2 at 2.10 and 4 at 2.12 Å) [ScO₆ octahedron, angles 78 to 102°]", "V": "6 O at 1.97 Å [VO₆ octahedron, angles 85 to 95°]", "O1": "3 Sc at 2.10 Å and 3 Na at 2.41 Å", "O2": "1 V at 1.97 Å, 2 Sc at 2.12 Å and 2 Na at 2.41 Å"}, "shortest_distances_of_other_pairs_Å": {"Na–Na": 3.1, "Sc–Sc": 3.1, "Sc–V": 3.1, "Na–Sc": 3.25, "Na–V": 3.25}, "lowest_mixture_of_other_formulas": [{"formula": "Sc2O3", "space_group": "Ia-3", "share_of_atoms": 0.333, "formation_energy_eV_per_atom": -3.946, "structure_is_from": "the Materials Project"}, {"formula": "NaScO2", "space_group": "R-3m", "share_of_atoms": 0.267, "formation_energy_eV_per_atom": -3.188, "structure_is_from": "the Materials Project"}, {"formula": "Na3VO4", "space_group": "Pmn2_1", "share_of_atoms": 0.267, "formation_energy_eV_per_atom": -2.288, "structure_is_from": "the Materials Project"}, {"formula": "NaVO2", "space_group": "R-3m", "share_of_atoms": 0.133, "formation_energy_eV_per_atom": -2.346, "structure_is_from": "the Materials Project"}], "energy_above_that_mixture_meV_per_atom": 46}, "structure": {"cell": {"a": 6.205, "c": 16.263}, "sites": [["Na", "9d", 0.5, 0, 0.5], ["Sc", "9e", 0.5, 0, 0], ["V", "3a", 0, 0, 0], ["O", "6c", 0, 0, 0.2657], ["O", "18h", 0.1554, 0.8446, 0.0637]], "relaxed_in": "r²SCAN+U (U = 1 eV on V)", "before_relaxation": {"source": "a calculated one from the Alexandria database", "space_group": "R-3m", "cell": {"a": 6.268, "c": 16.531}, "sites": [["Na", "9d", 0.5, 0, 0.5], ["Sc", "9e", 0.5, 0, 0], ["V", "3a", 0, 0, 0], ["O", "6c", 0, 0, 0.2663], ["O", "18h", 0.1563, 0.8437, 0.0635]]}}, "notes_on_the_results": {"notes": ["Another state ties with parallel spins, which are shown by convention.", "The lowest orders that were compared lie within 1 meV per magnetic atom of each other, so in this method the crystal would order only below about 10 K, if at all, unless other pairs of spins couple more strongly.", "Through its 6 O, Na shares edges with 4 Na, 4 Sc and 2 V, and corners with 6 Sc. Through its 6 O, Sc shares edges with 4 Na, 4 Sc and 2 V, and corners with 6 Na. Through its 6 O, V shares edges with 6 Na and 6 Sc.", "The magnetic order is undecided, since the lowest states are too close to rank with confidence.", "The gap depends on the order: in r²SCAN+U and on the same k-points, another state, with opposed spins and no net moment, has a gap that is 0.05 eV wider.", "Occupations of the d shells' natural orbitals, out of 1 for each spin, with U = 1 eV on V: V, majority 0.99, 0.35 × 2, 0.19 × 2 and minority 0.31 × 2, 0.17 × 2, 0.12.", "The electrons with a U may settle in several states, and this is the lowest that a search found in this cell.", "The band gap is indirect, from a point near k = (0.29, 0.39, 0.65) to Γ. Both edges of the gap belong to the majority spin. The least direct gap within one spin lies at the zone-boundary point k = (0, 0.5, 1). Here k is in the reciprocal axes of the conventional cell."]}, "run_times": {"relaxation_and_ground_state": ["The learned potential PET-OMat, first guess at the structure, which DFT may not use (15 atoms): 7 s on 4 vCPUs (Intel Xeon).", "r²SCAN+U single point (15 atoms, 4×4×4 k-mesh, spin-polarised): 15 s on 4 vCPUs (AMD EPYC).", "r²SCAN+U search for the lowest filling of the orbitals, 2 runs (15 atoms, 16 k-points, spin-polarised, light settings): 9 to 42 s each on 4 vCPUs (Intel Xeon).", "r²SCAN+U single point, 8 runs: from 6 s (15 atoms, 4×4×4 k-mesh, spin-polarised) to 25 s (30 atoms, 25 k-points, spin-polarised, light settings) on 4 vCPUs, summing to 93 s.", "r²SCAN+U single point, 3 runs (30 atoms, spin-polarised): from 10 s (32 k-points, light settings) to 41 s (108 k-points) on 16 vCPUs (Intel Xeon), summing to 67 s.", "r²SCAN+U relaxation (15 atoms, 4×4×4 k-mesh, spin-polarised, 5 steps): 7 s on 16 vCPUs (Intel Xeon).", "r²SCAN+U single point with band energies, 3 runs (15 atoms, 6×6×6 k-mesh, spin-polarised): from 11 s (bands at 62 k-points) to 12 s (bands at 34 k-points) on 16 vCPUs (Intel Xeon), summing to 34 s.", "Together these used 40 vCPU-minutes."]}}